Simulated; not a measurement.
{"formula": "Mg2CdO2(SO4)", "space_group": "P-1", "property": "refractive index and optical absorption", "method": {"name": "r²SCAN by independent particles, moved to HSE06's gap, without excitons, local fields, phonons or spin–orbit coupling", "program": "dft", "known_error": "In our tests on 54 crystals with direct gaps over 1.2 eV, it missed the refractive index measured below the gap by 3% on average, while Abbe numbers were about a quarter too high, and absorption near the edge was often only half the measured."}, "notes": ["The remaining notes are on the crystal's structure and ground state.", "The gap in r²SCAN is typically 20 to 30% too narrow, by our tests."], "structure": {"cell": {"a": 6.454, "b": 6.615, "c": 6.638, "alpha": 75.04, "beta": 61.46, "gamma": 88.6}, "sites": [["Mg", "2i", 0.1699, 0.2163, -0.0001], ["Mg", "2i", 0.3116, 0.6293, 0.5573], ["Cd", "2i", 0.1588, 0.168, 0.5112], ["S", "2i", 0.3074, 0.7157, 0.0375], ["O", "2i", 0.0627, 0.8179, 0.6575], ["O", "2i", 0.1533, 0.8861, 0.033], ["O", "2i", 0.2373, 0.6027, 0.2862], ["O", "2i", 0.2715, 0.5696, 0.919], ["O", "2i", 0.3353, 0.3151, 0.6444], ["O", "2i", 0.4427, 0.189, 0.0925]], "relaxed_in": "r²SCAN", "starting_structure": "a calculated one from the Open Quantum Materials Database"}, "values": {"refractive_index_at_long_wavelengths": 1.7, "electronic_permittivity": 2.89, "refractive_index_at_589_nm": 1.72, "refractive_index_at_589_nm_by_polarisation": {"at 53° from a": 1.69, "at 49° from b": 1.71, "at 39° from a": 1.76}, "birefringence_at_long_wavelengths": 0.058, "birefringence_at_589_nm": 0.065, "abbe_number": 50, "onset_of_direct_absorption_at_1_per_μm_eV": 4.8, "onset_above_band_gap_eV": 0.1, "onset_of_direct_absorption_at_10_per_μm_eV": 5.92, "direct_absorption_at_589_nm_per_μm": 0, "efficiency_of_an_ideal_solar_cell_0.5_μm_thick_by_direct_absorption_percent": 0.0}, "ground_state": {"method": "r²SCAN", "program": "dft", "energy_above_hull_meV_per_atom": 44, "magnetic_order": "none"}, "notes_on_the_results": {"notes": ["Every transition is moved up by 1.09 eV, which makes the least direct gap 4.70 eV, as in HSE06. That is also its band gap.", "The transition across r²SCAN's least direct gap, at Γ, is weak: its Kane energy 2|p|²/m is 0.80 eV, as a mean over polarisations. The first transition at that point whose mean Kane energy is 1 eV or more lies 0.50 eV higher.", "Some polarisation reaches 1 per μm at 4.72 eV, and at 5.83 eV all of them do, a spread of 1.11 eV. The first polarisation lies at 33° from b and the last at 56° from c, 90° apart.", "Up to 12 eV, the mean ε₂, smoothed by 0.1 eV, has peaks of 1.2 at 6.7 eV and 3.2 at 11.2 eV.", "The onsets share the error of HSE06's gap. In our tests on crystals other than halides to which it gave 4 to 6 eV, HSE06 missed 14 measured band gaps by 0.4 eV on average, nearly always too narrow, and 28 edges of absorption by as much, either way."]}, "run_times": {"this_property": ["HSE06 single point with band energies (20 atoms, 3×3×3 k-mesh, bands at 7 k-points): 20 s on 16 vCPUs (Intel Xeon).", "r²SCAN single point with independent-particle optics (20 atoms, 90 k-points, 137 bands, k·p interpolation between the k-points): 59 s on 16 vCPUs (Intel Xeon).", "r²SCAN single point with independent-particle optics (20 atoms, 90 k-points, 1 k-point for the optics, 33 empty bands): 12 s on 16 vCPUs (Intel Xeon).", "Together these used 24 vCPU-minutes."]}}